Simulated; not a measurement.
{"formula": "ScCoB4", "space_group": "Pbam", "property": "shifts of the vibrations at Γ with pressure", "method": {"name": "harmonic modes at Γ, from force constants by perturbation theory in r²SCAN, in cells with 2% less and more volume, with the shape and atoms relaxed", "program": "The DFT code, with our own scripts for the modes and their slopes", "known_error": "In our only test on a metal, Sb, the slope was nearly twice the measured one, while in 14 insulators without moments, half of 62 measured slopes, all under 10 cm⁻¹ per GPa, were met within 0.4."}, "notes": ["A Grüneisen parameter is −d ln ν/d ln V, and a slope is that times the frequency over the bulk modulus, both at zero pressure and 0 K.", "In our tests, two codes' Grüneisen parameters differed by up to 0.15 for lines above 170 cm⁻¹, and mostly by up to 0.4 for those from 90 to 150, and none under 90 was compared. For a line near 90 cm⁻¹ that pressure softens fast, they were −5.9 and −4.4.", "In our tests on 20 non-magnetic metals in r²SCAN, 1.5 times the k-points along each axis changed the highest line's Grüneisen parameter by 3% or less in 18, and by 10 and 14% in the other two.", "The k-points can move a metal's low modes far: in our tests a denser mesh raised one by half in one metal, and made a large imaginary one real in another."], "caution": "Some of these results are doubtful; see the notes after them.", "structure": {"cell": {"a": 5.757, "b": 11.142, "c": 3.204}, "sites": [["Sc", "4g", 0.13, 0.1497, 0], ["Co", "4g", 0.1363, 0.41, 0], ["B", "4h", 0.0215, 0.6936, 0.5], ["B", "4h", 0.1133, 0.5477, 0.5], ["B", "4h", 0.1353, 0.9684, 0.5], ["B", "4h", 0.2115, 0.814, 0.5]], "relaxed_in": "r²SCAN", "starting_structure": "a calculated one from the Materials Project"}, "values": {"highest_mode_slope_cm-1_per_GPa": 5.3, "highest_mode_gruneisen_parameter": 1.23, "least_gruneisen_parameter_of_modes_from_50_cm-1": 0.63, "modes": [{"frequency_cm-1": 141, "symmetry": "B2g", "allowed_in": "Raman", "gruneisen_parameter": 2.5, "slope_cm-1_per_GPa": 1.5, "kinetic_energy_and_motion": "Co 54%, Sc 26%, B 20%"}, {"frequency_cm-1": 159, "symmetry": "Au", "allowed_in": "neither Raman nor infrared", "gruneisen_parameter": 1.5, "slope_cm-1_per_GPa": 1.1, "kinetic_energy_and_motion": "Co 57%, B 22%, Sc 21%"}, {"frequency_cm-1": 163, "symmetry": "B2u", "allowed_in": "infrared", "gruneisen_parameter": 1.3, "slope_cm-1_per_GPa": 0.9, "kinetic_energy_and_motion": "Co 61%, Sc 26%"}, {"frequency_cm-1": 190, "symmetry": "Ag", "allowed_in": "Raman", "gruneisen_parameter": 1.4, "slope_cm-1_per_GPa": 1.1, "kinetic_energy_and_motion": "Sc 54%, Co 36%"}, {"frequency_cm-1": 201, "symmetry": "B3g", "allowed_in": "Raman", "gruneisen_parameter": 2.24, "slope_cm-1_per_GPa": 1.9, "kinetic_energy_and_motion": "Co 92%"}, {"frequency_cm-1": 217, "symmetry": "B1g", "allowed_in": "Raman", "gruneisen_parameter": 1.67, "slope_cm-1_per_GPa": 1.6, "kinetic_energy_and_motion": "Co 64%, Sc 36%"}, {"frequency_cm-1": 219, "symmetry": "B3u", "allowed_in": "infrared", "gruneisen_parameter": 1.52, "slope_cm-1_per_GPa": 1.4, "kinetic_energy_and_motion": "Co 96%"}, {"frequency_cm-1": 223, "symmetry": "B2g", "allowed_in": "Raman", "gruneisen_parameter": 2.35, "slope_cm-1_per_GPa": 2.2, "kinetic_energy_and_motion": "Sc 69%, Co 28%"}, {"frequency_cm-1": 227, "symmetry": "B1g", "allowed_in": "Raman", "gruneisen_parameter": 1.77, "slope_cm-1_per_GPa": 1.7, "kinetic_energy_and_motion": "Sc 61%, Co 37%"}, {"frequency_cm-1": 231, "symmetry": "B3u", "allowed_in": "infrared", "gruneisen_parameter": 1.85, "slope_cm-1_per_GPa": 1.8, "kinetic_energy_and_motion": "Sc 84%"}, {"frequency_cm-1": 234, "symmetry": "B3g", "allowed_in": "Raman", "gruneisen_parameter": 2.14, "slope_cm-1_per_GPa": 2.2, "kinetic_energy_and_motion": "Sc 98%"}, {"frequency_cm-1": 236, "symmetry": "Au", "allowed_in": "neither Raman nor infrared", "gruneisen_parameter": 2.18, "slope_cm-1_per_GPa": 2.2, "kinetic_energy_and_motion": "Sc 74%, Co 24%"}, {"frequency_cm-1": 237, "symmetry": "B1u", "allowed_in": "infrared", "gruneisen_parameter": 2.36, "slope_cm-1_per_GPa": 2.4, "kinetic_energy_and_motion": "Sc 64%, Co 35%"}, {"frequency_cm-1": 238, "symmetry": "Ag", "allowed_in": "Raman", "gruneisen_parameter": 1.71, "slope_cm-1_per_GPa": 1.8, "kinetic_energy_and_motion": "Co 54%, Sc 44%"}, {"frequency_cm-1": 239, "symmetry": "B2u", "allowed_in": "infrared", "gruneisen_parameter": 1.86, "slope_cm-1_per_GPa": 1.9, "kinetic_energy_and_motion": "Sc 59%, Co 40%"}, {"frequency_cm-1": 244, "symmetry": "Ag", "allowed_in": "Raman", "gruneisen_parameter": 1.85, "slope_cm-1_per_GPa": 1.9, "kinetic_energy_and_motion": "Sc 80%, Co 18%"}, {"frequency_cm-1": 256, "symmetry": "B1g", "allowed_in": "Raman", "gruneisen_parameter": 1.78, "slope_cm-1_per_GPa": 1.9, "kinetic_energy_and_motion": "Sc 92%"}, {"frequency_cm-1": 257, "symmetry": "B2u", "allowed_in": "infrared", "gruneisen_parameter": 1.9, "slope_cm-1_per_GPa": 2.1, "kinetic_energy_and_motion": "Sc 64%, Co 35%"}, {"frequency_cm-1": 258, "symmetry": "B3u", "allowed_in": "infrared", "gruneisen_parameter": 1.81, "slope_cm-1_per_GPa": 2.0, "kinetic_energy_and_motion": "Sc 69%, Co 30%"}, {"frequency_cm-1": 288, "symmetry": "B1g", "allowed_in": "Raman", "gruneisen_parameter": 1.64, "slope_cm-1_per_GPa": 2.0, "kinetic_energy_and_motion": "Co 90%"}, {"frequency_cm-1": 290, "symmetry": "Ag", "allowed_in": "Raman", "gruneisen_parameter": 1.62, "slope_cm-1_per_GPa": 2.0, "kinetic_energy_and_motion": "Co 85%"}, {"frequency_cm-1": 398, "symmetry": "B2u", "allowed_in": "infrared", "gruneisen_parameter": 1.65, "slope_cm-1_per_GPa": 2.8, "kinetic_energy_and_motion": "B 76%"}, {"frequency_cm-1": 408, "symmetry": "B3u", "allowed_in": "infrared", "gruneisen_parameter": 1.49, "slope_cm-1_per_GPa": 2.6, "kinetic_energy_and_motion": "B 77%"}, {"frequency_cm-1": 412, "symmetry": "Ag", "allowed_in": "Raman", "gruneisen_parameter": 1.16, "slope_cm-1_per_GPa": 2.1, "kinetic_energy_and_motion": "B 90%"}, {"frequency_cm-1": 426, "symmetry": "B1u", "allowed_in": "infrared", "gruneisen_parameter": 1.46, "slope_cm-1_per_GPa": 2.7, "kinetic_energy_and_motion": "B 97%"}, {"frequency_cm-1": 428, "symmetry": "Au", "allowed_in": "neither Raman nor infrared", "gruneisen_parameter": 1.52, "slope_cm-1_per_GPa": 2.8, "kinetic_energy_and_motion": "B 94%"}, {"frequency_cm-1": 444, "symmetry": "B2g", "allowed_in": "Raman", "gruneisen_parameter": 1.81, "slope_cm-1_per_GPa": 3.5, "kinetic_energy_and_motion": "B 84%"}, {"frequency_cm-1": 445, "symmetry": "B3u", "allowed_in": "infrared", "gruneisen_parameter": 1.13, "slope_cm-1_per_GPa": 2.2, "kinetic_energy_and_motion": "B 98%"}, {"frequency_cm-1": 448, "symmetry": "B1u", "allowed_in": "infrared", "gruneisen_parameter": 1.59, "slope_cm-1_per_GPa": 3.1, "kinetic_energy_and_motion": "B 90%"}, {"frequency_cm-1": 448, "symmetry": "B3g", "allowed_in": "Raman", "gruneisen_parameter": 1.54, "slope_cm-1_per_GPa": 3.0, "kinetic_energy_and_motion": "B 99%"}, {"frequency_cm-1": 466, "symmetry": "Au", "allowed_in": "neither Raman nor infrared", "gruneisen_parameter": 1.4, "slope_cm-1_per_GPa": 2.8, "kinetic_energy_and_motion": "B 96%"}, {"frequency_cm-1": 470, "symmetry": "B2u", "allowed_in": "infrared", "gruneisen_parameter": 1.28, "slope_cm-1_per_GPa": 2.6, "kinetic_energy_and_motion": "B 83%"}, {"frequency_cm-1": 477, "symmetry": "Au", "allowed_in": "neither Raman nor infrared", "gruneisen_parameter": 1.46, "slope_cm-1_per_GPa": 3.0, "kinetic_energy_and_motion": "B 92%"}, {"frequency_cm-1": 482, "symmetry": "B1u", "allowed_in": "infrared", "gruneisen_parameter": 1.78, "slope_cm-1_per_GPa": 3.7, "kinetic_energy_and_motion": "B 81%"}, {"frequency_cm-1": 485, "symmetry": "B2g", "allowed_in": "Raman", "gruneisen_parameter": 1.37, "slope_cm-1_per_GPa": 2.9, "kinetic_energy_and_motion": "B 95%"}, {"frequency_cm-1": 498, "symmetry": "Ag", "allowed_in": "Raman", "gruneisen_parameter": 1.05, "slope_cm-1_per_GPa": 2.3, "kinetic_energy_and_motion": "B 96%"}, {"frequency_cm-1": 498, "symmetry": "B3g", "allowed_in": "Raman", "gruneisen_parameter": 1.17, "slope_cm-1_per_GPa": 2.5, "kinetic_energy_and_motion": "B 99%"}, {"frequency_cm-1": 519, "symmetry": "B3u", "allowed_in": "infrared", "gruneisen_parameter": 1.12, "slope_cm-1_per_GPa": 2.5, "kinetic_energy_and_motion": "B 93%"}, {"frequency_cm-1": 529, "symmetry": "B1g", "allowed_in": "Raman", "gruneisen_parameter": 0.8, "slope_cm-1_per_GPa": 1.8, "kinetic_energy_and_motion": "B 99%"}, {"frequency_cm-1": 549, "symmetry": "B3u", "allowed_in": "infrared", "gruneisen_parameter": 0.85, "slope_cm-1_per_GPa": 2.0, "kinetic_energy_and_motion": "B 100%"}, {"frequency_cm-1": 558, "symmetry": "B1g", "allowed_in": "Raman", "gruneisen_parameter": 1.03, "slope_cm-1_per_GPa": 2.5, "kinetic_energy_and_motion": "B 97%"}, {"frequency_cm-1": 569, "symmetry": "B2u", "allowed_in": "infrared", "gruneisen_parameter": 0.63, "slope_cm-1_per_GPa": 1.5, "kinetic_energy_and_motion": "B 99%"}, {"frequency_cm-1": 578, "symmetry": "B2g", "allowed_in": "Raman", "gruneisen_parameter": 0.8, "slope_cm-1_per_GPa": 2.0, "kinetic_energy_and_motion": "B 98%"}, {"frequency_cm-1": 579, "symmetry": "B3g", "allowed_in": "Raman", "gruneisen_parameter": 0.94, "slope_cm-1_per_GPa": 2.3, "kinetic_energy_and_motion": "B 94%"}, {"frequency_cm-1": 581, "symmetry": "Au", "allowed_in": "neither Raman nor infrared", "gruneisen_parameter": 1.0, "slope_cm-1_per_GPa": 2.5, "kinetic_energy_and_motion": "B 94%"}, {"frequency_cm-1": 587, "symmetry": "B3g", "allowed_in": "Raman", "gruneisen_parameter": 0.84, "slope_cm-1_per_GPa": 2.1, "kinetic_energy_and_motion": "B 98%"}, {"frequency_cm-1": 598, "symmetry": "B1u", "allowed_in": "infrared", "gruneisen_parameter": 0.81, "slope_cm-1_per_GPa": 2.1, "kinetic_energy_and_motion": "B 100%"}, {"frequency_cm-1": 600, "symmetry": "B2g", "allowed_in": "Raman", "gruneisen_parameter": 0.8, "slope_cm-1_per_GPa": 2.1, "kinetic_energy_and_motion": "B 100%"}, {"frequency_cm-1": 611, "symmetry": "Ag", "allowed_in": "Raman", "gruneisen_parameter": 1.17, "slope_cm-1_per_GPa": 3.1, "kinetic_energy_and_motion": "B 99%; stretches B–B"}, {"frequency_cm-1": 667, "symmetry": "B1g", "allowed_in": "Raman", "gruneisen_parameter": 1.08, "slope_cm-1_per_GPa": 3.1, "kinetic_energy_and_motion": "B 99%; stretches B–B"}, {"frequency_cm-1": 675, "symmetry": "B2u", "allowed_in": "infrared", "gruneisen_parameter": 1.13, "slope_cm-1_per_GPa": 3.3, "kinetic_energy_and_motion": "B 99%; stretches B–B"}, {"frequency_cm-1": 717, "symmetry": "B3u", "allowed_in": "infrared", "gruneisen_parameter": 1.34, "slope_cm-1_per_GPa": 4.1, "kinetic_energy_and_motion": "B 99%; stretches B–B"}, {"frequency_cm-1": 730, "symmetry": "B1g", "allowed_in": "Raman", "gruneisen_parameter": 1.25, "slope_cm-1_per_GPa": 3.9, "kinetic_energy_and_motion": "B 100%; stretches B–B"}, {"frequency_cm-1": 735, "symmetry": "B2u", "allowed_in": "infrared", "gruneisen_parameter": 1.31, "slope_cm-1_per_GPa": 4.1, "kinetic_energy_and_motion": "B 99%; stretches B–B"}, {"frequency_cm-1": 754, "symmetry": "Ag", "allowed_in": "Raman", "gruneisen_parameter": 1.15, "slope_cm-1_per_GPa": 3.7, "kinetic_energy_and_motion": "B 100%; stretches B–B"}, {"frequency_cm-1": 773, "symmetry": "B2u", "allowed_in": "infrared", "gruneisen_parameter": 1.08, "slope_cm-1_per_GPa": 3.6, "kinetic_energy_and_motion": "B 100%; stretches B–B"}, {"frequency_cm-1": 779, "symmetry": "B3u", "allowed_in": "infrared", "gruneisen_parameter": 1.01, "slope_cm-1_per_GPa": 3.4, "kinetic_energy_and_motion": "B 99%; stretches B–B"}, {"frequency_cm-1": 809, "symmetry": "Ag", "allowed_in": "Raman", "gruneisen_parameter": 1.23, "slope_cm-1_per_GPa": 4.3, "kinetic_energy_and_motion": "B 100%; stretches B–B"}, {"frequency_cm-1": 844, "symmetry": "B1g", "allowed_in": "Raman", "gruneisen_parameter": 1.36, "slope_cm-1_per_GPa": 4.9, "kinetic_energy_and_motion": "B 100%; stretches B–B"}, {"frequency_cm-1": 876, "symmetry": "B2u", "allowed_in": "infrared", "gruneisen_parameter": 1.41, "slope_cm-1_per_GPa": 5.3, "kinetic_energy_and_motion": "B 100%; stretches B–B"}, {"frequency_cm-1": 889, "symmetry": "B1g", "allowed_in": "Raman", "gruneisen_parameter": 1.37, "slope_cm-1_per_GPa": 5.2, "kinetic_energy_and_motion": "B 100%; stretches B–B"}, {"frequency_cm-1": 896, "symmetry": "B3u", "allowed_in": "infrared", "gruneisen_parameter": 1.49, "slope_cm-1_per_GPa": 5.7, "kinetic_energy_and_motion": "B 99%; stretches B–B"}, {"frequency_cm-1": 926, "symmetry": "Ag", "allowed_in": "Raman", "gruneisen_parameter": 1.52, "slope_cm-1_per_GPa": 6.0, "kinetic_energy_and_motion": "B 100%; stretches B–B"}, {"frequency_cm-1": 955, "symmetry": "B1g", "allowed_in": "Raman", "gruneisen_parameter": 1.03, "slope_cm-1_per_GPa": 4.2, "kinetic_energy_and_motion": "B 100%; stretches B–B"}, {"frequency_cm-1": 959, "symmetry": "Ag", "allowed_in": "Raman", "gruneisen_parameter": 1.04, "slope_cm-1_per_GPa": 4.3, "kinetic_energy_and_motion": "B 100%; stretches B–B"}, {"frequency_cm-1": 959, "symmetry": "B2u", "allowed_in": "infrared", "gruneisen_parameter": 1.2, "slope_cm-1_per_GPa": 5.0, "kinetic_energy_and_motion": "B 100%; stretches B–B"}, {"frequency_cm-1": 992, "symmetry": "Ag", "allowed_in": "Raman", "gruneisen_parameter": 1.32, "slope_cm-1_per_GPa": 5.6, "kinetic_energy_and_motion": "B 100%; stretches B–B"}, {"frequency_cm-1": 993, "symmetry": "B1g", "allowed_in": "Raman", "gruneisen_parameter": 1.29, "slope_cm-1_per_GPa": 5.5, "kinetic_energy_and_motion": "B 100%; stretches B–B"}, {"frequency_cm-1": 998, "symmetry": "B3u", "allowed_in": "infrared", "gruneisen_parameter": 1.23, "slope_cm-1_per_GPa": 5.3, "kinetic_energy_and_motion": "B 100%; stretches B–B"}], "bulk_modulus_GPa": 232, "percent_change_of_axes_for_1_percent_of_volume": {"a": 0.29, "b": 0.28, "c": 0.42}}, "ground_state": {"method": "r²SCAN", "program": "dft", "energy_above_hull_meV_per_atom": 0, "magnetic_order": "none"}, "notes_on_the_results": {"notes": ["If it's really a metal, free electrons largely hide the infrared lines.", "A separate calculation of its harmonic spectrum, by frozen waves, found no imaginary mode at its own wavevectors."]}, "run_times": {"this_property": ["r²SCAN relaxation in a fixed cell, 6 runs (24 atoms, 396 k-points): from 19 s (2 steps) to 68 s (3 steps) on 16 vCPUs, summing to 3.5 min.", "r²SCAN DFPT Γ-point phonons with their ground state, 3 runs (24 atoms, 396 k-points): 71 to 83 min each on 16 vCPUs (Intel Xeon), summing to 3.9 h.", "Together these used 63 vCPU-hours."]}}